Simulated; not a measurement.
{"formula": "Ca2BiVO6", "space_group": "Cmc2_1", "property": "Seebeck coefficient against doping and temperature", "of": {"carriers": "holes"}, "method": {"name": "Boltzmann equation at a constant relaxation time, on HSE06's bands with spin–orbit coupling, as our own script fitted them to its levels and r²SCAN's", "program": "The DFT code and BoltzTraP2 26.3.1", "known_error": "In our only tests with gaps over 1 eV in r²SCAN, on three oxides and TiCoSb, whose gaps reach 2.2 eV, it fell short of all 14 measured coefficients, typically by a third."}, "notes": ["BoltzTraP2 interpolated the bands from 112 k-points that symmetry leaves distinct, and misses further points near the edges by about 2 meV.", "Each mass is that of one parabolic band with as many holes and the same conductivity or Seebeck coefficient.", "While one sign of carrier conducts, the coefficient depends on how the relaxation time changes with energy, and not on its length. The second set of values has scattering in proportion to the density of states, which in doped crystals missed measurements by more, nearly always falling short, and sometimes had the wrong sign.", "The highest power factor is sought among the dopings of 10¹⁷ to 10²¹ per cm³ that give the coefficient the carriers' own sign, and leave the Fermi level within 0.5 eV of the gap.", "Doping only moves the Fermi level in the static crystal's bands, which is crude at 10²¹ per cm³. Phonon drag and polarons are left out, and whether the crystal can be so doped or so heated isn't calculated."], "caution": "Some of these results are doubtful; see the notes after them.", "structure": {"cell": {"a": 8.877, "b": 11.937, "c": 5.545}, "sites": [["Ca", "8b", 0.1965, 0.1064, 0], ["Bi", "4a", 0, 0.4099, 0.0139], ["V", "4a", 0, 0.1836, 0.4523], ["O", "4a", 0, 0.0534, 0.3216], ["O", "4a", 0, 0.1825, 0.7621], ["O", "8b", 0.1525, 0.496, 0.7532], ["O", "8b", 0.1559, 0.2475, 0.3343]], "relaxed_in": "r²SCAN", "starting_structure": "a calculated one from the Materials Project"}, "values": {"net_doping_per_cm3": [1e+18, 1e+19, 1e+20, 1e+21], "seebeck_coefficient_microvolt_per_K": {"300 K": [707, 508, 309, 108], "600 K": [751, 552, 353, 151], "900 K": [772, 574, 375, 171]}, "seebeck_coefficient_with_scattering_by_density_of_states_microvolt_per_K": {"300 K": [720, 522, 325, 135], "600 K": [790, 591, 393, 195], "900 K": [813, 614, 415, 211]}, "seebeck_coefficient_by_axis_microvolt_per_K": {"a": {"300 K": [674, 476, 275, 51], "600 K": [689, 490, 290, 67], "900 K": [699, 500, 300, 82]}, "b": {"300 K": [669, 470, 270, 46], "600 K": [685, 486, 286, 62], "900 K": [694, 495, 295, 74]}, "c": {"300 K": [716, 517, 318, 118], "600 K": [760, 562, 363, 160], "900 K": [780, 581, 382, 178]}}, "conductivity_over_relaxation_time_1e18_per_ohm_m_s": {"300 K": [0.0067, 0.067, 0.67, 6.2], "600 K": [0.0061, 0.061, 0.61, 5.8], "900 K": [0.0058, 0.058, 0.58, 5.6]}, "conductivity_over_relaxation_time_by_axis_1e18_per_ohm_m_s": {"a": {"300 K": [0.00077, 0.0077, 0.075, 0.54], "600 K": [0.00048, 0.0048, 0.046, 0.33], "900 K": [0.00033, 0.0033, 0.032, 0.23]}, "b": {"300 K": [0.0032, 0.031, 0.31, 2.1], "600 K": [0.0019, 0.019, 0.18, 1.3], "900 K": [0.0013, 0.013, 0.12, 0.87]}, "c": {"300 K": [0.016, 0.16, 1.6, 16], "600 K": [0.016, 0.16, 1.6, 16], "900 K": [0.016, 0.16, 1.6, 16]}}, "fermi_level_below_the_valence_band_top_eV": {"300 K": [-0.16, -0.1, -0.04, 0.04], "600 K": [-0.36, -0.24, -0.12, 0.03], "900 K": [-0.57, -0.39, -0.21, 0.0]}, "conductivity_mass_in_electron_masses": {"300 K": [4.2, 4.2, 4.2, 4.6], "600 K": [4.6, 4.6, 4.7, 4.9], "900 K": [4.9, 4.9, 4.9, 5.0]}, "seebeck_mass_in_electron_masses": {"300 K": [5.2, 5.2, 5.1, 3.9], "600 K": [3.7, 3.7, 3.6, 3.1], "900 K": [2.9, 2.9, 2.8, 2.5]}, "highest_power_factor_over_relaxation_time_1e10_W_per_m_K2_s": {"300 K": 9.2, "600 K": 14, "900 K": 17}, "doping_at_that_power_factor_per_cm3": {"300 K": 4e+20, "600 K": 7e+20, "900 K": 8e+20}, "seebeck_coefficient_at_that_power_factor_microvolt_per_K": {"300 K": 182, "600 K": 186, "900 K": 189}, "gap_of_these_bands_eV": 4.03}, "ground_state": {"method": "r²SCAN", "program": "dft", "energy_above_hull_meV_per_atom": 0, "magnetic_order": "none"}, "notes_on_the_results": {"notes": ["The bands are r²SCAN's, corrected by a fit to HSE06's own levels at 50 k-points. Near the edges the fit misses a point that is left out of it by about 14 meV, on average.", "The bands have a gap of 4.03 eV, against a gap of 3.23 eV in r²SCAN with spin–orbit coupling.", "Within 0.3 eV of their top, the valence bands have maxima at the zone-boundary point k = (0, 1, 0) (one valley). Here k is in the reciprocal axes of the conventional cell. Near the conduction band's bottom the fit misses one of HSE06's own levels by 59 meV. Valleys with a barrier of under 15 meV between them count as one.", "The values without an axis are for grains of all orientations side by side. It can conduct under 5% as well along a as it does at best, so the coefficient there is of little use.", "The remaining notes are on the crystal's structure and ground state.", "Without spin–orbit coupling, a wide gap in r²SCAN of an oxide of Bi is typically within about 10% of the measured edge of absorption."]}, "run_times": {"this_property": ["r²SCAN+SOC single point with band energies, 5 runs (20 atoms, 36 k-points): from 23 s (bands at 8 k-points) to 78 s (bands at 71 k-points) on 16 vCPUs (AMD EPYC), summing to 3.4 min.", "Gaussian-process model of a hybrid's correction to the bands, 4 runs: 1 to 4 s each on 4 vCPUs (AMD EPYC), summing to 10 s.", "HSE06+SOC single point with band energies, 7 runs (20 atoms, 3×3×3 k-mesh, bands at 6 k-points, light settings): 1.8 to 2.0 min each on 32 vCPUs (AMD EPYC), summing to 13 min.", "BoltzTraP2, band interpolation and Boltzmann transport (20 atoms, 20 bands, 112 irreducible k-points): 9 s on 4 vCPUs (AMD EPYC).", "BoltzTraP2, band interpolation and search for valleys (20 atoms, 20 bands, 112 irreducible k-points): 5 s on 4 vCPUs (AMD EPYC).", "Together these used 7.9 vCPU-hours."]}}